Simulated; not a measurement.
{"formula": "Ba2CeNbO6", "space_group": "C2/m", "property": "refractive index and optical absorption", "method": {"name": "r²SCAN+U by independent particles, moved to HSE06's gap, without excitons, local fields, phonons or spin–orbit coupling", "program": "dft", "known_error": "We have no test on magnets, and in our tests on 54 other crystals with direct gaps over 1.2 eV, it missed the refractive index measured below the gap by 3% on average."}, "notes": ["Spin–orbit coupling, which is left out, splits a partly filled f shell, and may change the gap and this spectrum markedly.", "The onsets share the error of HSE06's gap. We have no test on such magnets, and in our tests on 44 magnetic insulators of 3d metals HSE06 missed the measured gap by 0.7 eV on average.", "Coordinates of k are in the reciprocal axes of the conventional cell.", "The remaining notes are on the crystal's structure and ground state.", "In our tests on UO₂, CeO₂ and CeF₃, the gap in r²SCAN+U was about 1 to 3 eV too narrow (against the measured gaps in Chen and Kaltsoyannis, J. Phys. Chem. C 126, 11426, 2022; Lukens et al., Chemical Science, 2023; and Itoh et al., Journal of Luminescence, 2009).", "r²SCAN+U can choose the wrong magnetic order, or give one to a crystal that really has none."], "caution": "Some of these results are doubtful; see the notes after them.", "values": {"refractive_index_at_long_wavelengths": 2.03, "electronic_permittivity": 4.13, "refractive_index_at_589_nm": 2.09, "refractive_index_at_589_nm_by_polarisation": {"along b": 2.07, "at 10° from a": 2.08, "nearly perpendicular to the ab plane": 2.1}, "birefringence_at_long_wavelengths": 0.018, "birefringence_at_589_nm": 0.033, "abbe_number": null, "onset_of_direct_absorption_at_1_per_μm_eV": 4.41, "onset_above_band_gap_eV": 2.38, "onset_of_direct_absorption_at_10_per_μm_eV": 5.86, "direct_absorption_at_589_nm_per_μm": 0.067, "efficiency_of_an_ideal_solar_cell_0.5_μm_thick_by_direct_absorption_percent": 4.9}, "structure": {"cell": {"a": 10.5, "b": 6.072, "c": 6.138, "beta": 125.25}, "sites": [["Ba", "4i", 0.2484, 0, 0.7428], ["Ce", "2a", 0, 0, 0], ["Nb", "2d", 0, 0.5, 0.5], ["O", "4i", 0.2718, 0, 0.2048], ["O", "8j", 0.0365, 0.268, 0.3096]], "relaxed_in": "r²SCAN+U (U = 1 eV on Ce)", "starting_structure": "a calculated one from the Materials Project"}, "ground_state": {"method": "r²SCAN+U", "program": "dft", "energy_above_hull_meV_per_atom": 0, "magnetic_order": "ferromagnetic", "kind_of_order_is_decided_in_this_method": false}, "notes_on_the_results": {"notes": ["Every transition is moved up by 1.51 eV, which makes the least direct gap 2.03 eV, as in HSE06. That is also its band gap.", "The transition across r²SCAN+U's least direct gap, at the zone-boundary point k = (1, 0, 0), is forbidden or nearly so: its Kane energy 2|p|²/m is under 0.01 eV. No transition at that point up to 3.0 eV higher has a mean Kane energy of 1 eV.", "Direct absorption that is under 1 per μm, but can still matter in a thick piece, begins at the least direct gap of 2.03 eV.", "The polarisations' onsets lie close together: their spread, from where one reaches 1 per μm to where all do, is 0.04 eV.", "Up to 9 eV, the mean ε₂, smoothed, has peaks of 0.30 at 4.8 eV and 7.8 at 6.7 eV.", "Light of 589 nm lies above the direct gap, so the index there is the real part of a complex one, which we haven't tested and which can change fast with the wavelength. The mean index rises by 0.0254 from 656 to 486 nm, for an Abbe number of 42.7, which doesn't count, since the crystal absorbs at or near those wavelengths.", "Sunlight (AM1.5G) offers 13.9 mA/cm² above the band gap of 2.03 eV, of which a film 500 nm thick on a mirror, with no reflection at its front, absorbs 3.2. With only the radiative loss of a perfect absorber with that gap, a film's efficiency would be 4.9%. That is as uncertain as the absorption near the edge.", "The shift exceeds the gap that it corrects, so the strength of the absorption near the edge is uncertain. Where that absorption is strong, the index is uncertain too, even at long wavelengths. In a magnet one shift for all transitions is crude, and those within an ion's own shell, which colour many such crystals, are missing. r²SCAN+U misplaces the f levels of Ce, so the transitions from or to them are unreliable.", "The remaining notes are on the crystal's structure and ground state.", "The magnetic order is undecided, since the lowest states are too close to rank with confidence."]}, "run_times": {"this_property": ["HSE06 single point with band energies (10 atoms, 48 k-points, bands at 7 k-points, spin-polarised): 2.7 min on 16 vCPUs (Intel Xeon).", "r²SCAN+U single point with independent-particle optics, 2 runs (10 atoms, 6×6×6 k-mesh, spin-polarised): 26 s (1 k-point for the optics, 41 empty bands) and 4.8 min (61 empty bands) on 16 vCPUs (AMD EPYC).", "Together these used 2.1 vCPU-hours."]}}